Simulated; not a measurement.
{"formula": "AgV2F11", "space_group": "I4/mcm", "property": "relaxed structure and formation energy", "method": {"name": "r²SCAN", "program": "dft", "known_error": "On oxides and halides in our tests, it missed measured formation enthalpies by 0.07 eV per atom and volumes by 1% on average. Its competing phases and elements may have used any of our builds. Put on one zero, their energies agreed within 0.13 meV per atom in nine of ten, but about one magnetic run in fifty ended in another state."}, "notes": ["A learned potential took the relaxation's first steps, and DFT finished it. No distortion of lower symmetry was looked for, except any that an order of spins or orbitals brings, so the crystal may be unstable against one.", "The hull is built from a list of measured and predicted phases of these elements, in the same method. Most of those were relaxed by a learned potential and then loosely by DFT, which in a few left the potential's cell as it was.", "In our tests the cohesive energies of 22 transition metals missed by 0.4 eV per atom on average, and a compound carries its elements' errors in proportion.", "A label such as F1 counts that element's sites, in the structure's order.", "The formation energy is relative to fcc Ag, bcc V and F₂ molecules.", "Our list of phases has no other structure of this formula, so none was compared.", "r²SCAN puts Cu's and Ag's filled d levels too high, so such a compound's gap is typically 1 to 2 eV too narrow, and can close."], "structure": {"cell": {"a": 8.797, "c": 10.154}, "sites": [["Ag", "4a", 0, 0, 0.25], ["V", "8h", 0.1587, 0.6587, 0], ["F", "4d", 0, 0.5, 0], ["F", "8h", 0.295, 0.795, 0], ["F", "32m", 0.0521, 0.2464, 0.3767]], "relaxed_in": "r²SCAN", "before_relaxation": {"source": "a calculated one from the Alexandria database", "space_group": "Ibam", "cell": {"a": 8.845, "b": 9.316, "c": 10.422}, "sites": [["Ag", "4a", 0, 0, 0.25], ["V", "8j", 0.1658, 0.3541, 0], ["F", "4d", 0.5, 0, 0], ["F", "8j", 0.1957, 0.7213, 0], ["F", "16k", 0.0632, 0.2644, 0.1249], ["F", "16k", 0.2347, 0.0401, 0.3794]]}}, "values": {"formation_energy_eV_per_atom": -2.687, "energy_above_hull_meV_per_atom": 28, "cohesive_energy_eV_per_atom": 4.25, "band_gap_eV": 1.6, "gap_is_direct": false, "least_direct_gap_eV": 1.64, "density_g_per_cm3": 3.54, "volume_Å3_per_atom": 14.03, "magnetic_order": "none", "dimensions_of_bonding": 3, "is_polar": false, "nearest_neighbours_Å": {"V–F": 1.7, "Ag–F": 2.56}, "neighbours": {"Ag": "8 F at 2.56 Å", "V": "6 F (1 at 1.70, 4 at 1.77 and 1 at 1.97 Å) [VF₆ octahedron, uneven bonds]", "F1": "2 V at 1.97 Å (180° apart)", "F2": "1 V at 1.70 Å", "F3": "1 V at 1.77 Å and 1 Ag at 2.56 Å (V–F–Ag 148°)"}, "shortest_distances_of_other_pairs_Å": {"V–V": 3.95}, "lowest_mixture_of_other_formulas": [{"formula": "AgVF6", "space_group": "R-3", "share_of_atoms": 0.571, "formation_energy_eV_per_atom": -2.557, "structure_is_from": "Alexandria"}, {"formula": "VF5", "space_group": "Pnma", "share_of_atoms": 0.429, "formation_energy_eV_per_atom": -2.925, "structure_is_from": "the Materials Project"}], "energy_above_that_mixture_meV_per_atom": 28}, "notes_on_the_results": {"notes": ["The crystal's relaxation began in space group Ibam with 28 atoms in the primitive cell, and ended within 0.03 Å of the higher symmetry of space group I4/mcm.", "Through its 8 F, Ag shares corners with 8 V. Through its 6 F, V shares corners with 4 Ag and 1 V (V–F–V 180°).", "No moments survive from a start with parallel spins.", "The band gap is indirect, from Γ to the zone-boundary point k = (0, 0, 1). The least direct gap lies at Γ. Here k is in the reciprocal axes of the conventional cell."]}, "run_times": {"relaxation_and_ground_state": ["The learned potential PET-OMat, first guess at the structure, which DFT may not use (28 atoms): 9 s on 4 vCPUs (AMD EPYC).", "r²SCAN single point (28 atoms, 3×3×3 k-mesh, spin-polarised): 26 s on 4 vCPUs (AMD EPYC).", "r²SCAN relaxation, 3 runs (28 atoms): from 7 s (3×3×3 k-mesh, 2 steps) to 14 s (108 k-points, 2 steps) on 16 vCPUs (AMD EPYC), summing to 33 s.", "r²SCAN single point with band energies, 2 runs (28 atoms, 3×3×3 k-mesh): 7 s (bands at 15 k-points) and 12 s (bands at 55 k-points) on 16 vCPUs (AMD EPYC).", "Together these used 16 vCPU-minutes."]}}